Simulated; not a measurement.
{"step": "Si2Cl6* → 2 SiCl3*", "face": "NiSi(111)", "about": "Part of a network of reactions for the thermal atomic layer deposition of NiSi on itself. The slab was cut from the crystal at rev-vdW-DF2's lattice (a = 5.156, b = 3.364, c = 5.600 Å), and is 8.2 Å thick, with its lowest 57% of atoms held and Ni and Si outermost. In rev-vdW-DF2 it had the lowest surface energy, by only 1 to 3%, of 39 endings of 9 low-index faces that aren't polar, each in its smallest cell, at chemical potentials midway between those of the film's equilibria with its two neighbouring solids. In rev-vdW-DF2's tests of this slab with Cl, CO and an adatom, a finer k-mesh than the energies' moved an energy of adsorption by up to 0.01 eV (0.8%), a wider cell (where the site was the same) by 0.009 eV (0.7%), and more held layers by 0.03 eV (2.3%), where the percentages are of those energies' mean size.", "method": "Plane-wave PAW DFT in our DFT code. rev-vdW-DF2 made the structures and vibrations, from starts that learned potentials proposed, and r²SCAN+rVV10, optB88-vdW and RPBE are single points on those structures. optB88-vdW is close kin to rev-vdW-DF2, so their agreement shows little, and RPBE has no dispersion, so it binds large fragments too weakly. A star marks what is adsorbed. Each fragment is alone in its cell on a clean face, where a film that grows is crowded and rough. Energies are electronic, with no zero-point energy unless they say so. The slab is Ni42Si48, with its lowest 51 atoms held, in a cell of 1.16 nm² by 27.5 Å, with a dipole correction. Its k-mesh is 2×2 shifted for structures and 3×3 shifted for energies, which are extrapolated from a Gaussian smearing of 0.2 eV. Each energy had a search for lower electronic states. rev-vdW-DF2's also tested for a magnet, and the other methods have spin only where it found one. Wavenumbers are with the slab held still, so by the reduced mass the stretch of a bond to one of its atoms is too low, by up to about half where that atom is much the lighter. Reactants and products are each at their lowest found, and apart, from runs that aren't among those timed here. For a metal complex that any cycle doses, a whole silane, H2, O2, O3 and N2O, that is only among the forms in which it lands from the gas. Free molecules and solids were relaxed in rev-vdW-DF2 too, in cells and meshes of their own, and each method has one cutoff for them and the slab. Atoms count as bonded within 1.22 times the sum of their covalent radii plus 0.1 Å, and hollows of different stacking aren't told apart.", "search": "The learned potential PET-MAD began 36 scans and 80 guesses with the bonds half made, and refined the lowest. Another learned potential climbed from 32 copies of the lowest tops. DFT tried 4 of the lowest paths, and a lower one may exist. Moves between sites and conformers are taken to be faster than the step. One calculator jumped between all these structures, which is the likely cause of any warning on its trajectory's energy.", "known_errors": ["Against 15 barriers of small molecules on Ru, Rh, Ir and NiAl, derived from measurements (three are those of functionals that match molecular beams, one of them RPBE), the mean absolute error was 0.41 eV (46% of the mean size) in rev-vdW-DF2, 0.50 (55%) in r²SCAN+rVV10, 0.35 (39%) in optB88-vdW and 0.16 (18%) in RPBE. On average rev-vdW-DF2 put the 7 from the gas 0.56 eV (77%) too low, the 5 splittings on the surface 0.29 eV (31%) too low and the 3 recombinations 0.28 eV (22%) too high. In rev-vdW-DF2, 29 differences between them of over 0.2 eV (0.87 on average) were 58% off, and 86% had the right sign. So rev-vdW-DF2 missed our pass mark (0.2 eV and 25%, with differences under 50% off and 85% right in sign). RPBE met it. Trends between faces are barely tested. No measured case had a halogen, a precursor or a large ligand, or was on Mo or a silicide.", "A random 162 steps were searched again on PET-MAD alone, about three times as hard and from another seed. In rev-vdW-DF2 its top was over 0.1 eV lower (about 14% of a typical barrier) in 24, and that much higher in 11. Only 10 of the lower ones were converged saddles that lead to the products, and those were at most 0.5 eV lower.", "As a test of the program alone, VASP made r²SCAN+rVV10 single points on the same structures for 1099 steps of smaller fragments without spin. Its barriers differed from our DFT code's by a mean 0.004 eV (0.6% of their mean size), and by at most 0.03."], "outcome": "On the lowest proposed path DFT couldn't converge this step's saddle, so the barrier is only an estimate, which may be too high or too low. The top is no stationary point: DFT relaxed it with its reacting coordinates held where PET-MAD's path was highest, and with springs on any other bond within the adsorbate that was about to part. Its distances from the slab were held too, as a first relaxation slid away from that point or was otherwise unsound. ", "reaction_energy_eV": {"rev-vdW-DF2": -1.79, "r²SCAN+rVV10": -1.95, "optB88-vdW": -1.75, "RPBE": -1.47, "range": "0.48 eV, 28% of their mean size (0.20 eV without RPBE)", "signs": "agree"}, "in_rev-vdW-DF2": {"apart": {"Si2Cl6*": "no bond to the slab", "SiCl3*": "Si to 1 Si"}, "at_the_top": {"bonds_to_the_slab_Å": "none, and the nearest contact is 2.92 Å", "own_bonds_Å": {"Cl1–Si2": 2.06, "Si2–Cl3": 2.04, "Si2–Cl4": 2.06, "Si2–Si5": 2.62, "Si5–Cl6": 2.05, "Si5–Cl7": 2.04, "Si5–Cl8": 2.08}, "bader_charge_e": -0.12, "bader_charges_e": {"Cl1": -0.73, "Si2": 2.1, "Cl3": -0.73, "Cl4": -0.72, "Si5": 2.11, "Cl6": -0.73, "Cl7": -0.7, "Cl8": -0.72}, "work_function_eV": {"clean": 4.92, "with_it": 4.78}, "largest_move_of_a_slab_atom_Å": 0.23, "wavenumbers_cm-1": "10 20 25 35 45 54 57 69 79 105 110 122 152 169 178 203 215 263 411 477 523 540 563 572", "structure_Å": "Cl1 0.00 0.00 2.60; Si2 -0.32 1.92 3.29; Cl3 -2.12 2.70 2.72; Cl4 -0.53 1.60 5.32; Si5 1.63 3.67 3.43; Cl6 3.42 2.95 2.75; Cl7 1.86 4.20 5.38; Cl8 1.09 5.40 2.42"}}, "notes": ["Si2Cl6* is taken as it lands from the gas, with no full bond from its Si to the slab. A form with one may be much lower, and may be the one in which it lands on another face.", "In RPBE the reactant lies above the free molecule at this structure, so that method's rates here mean little."], "run_times": ["a search for a fragment's poses with the learned potential PET-MAD (98 atoms): 642 s on 16 vCPUs (AMD EPYC).", "a search for a step's saddles with the learned potential PET-MAD (98 atoms): 4,382 s on 16 vCPUs (AMD EPYC).", "rev-vdW-DF2 search for a saddle and its ends in our DFT code, with the learned potential PET-MAD choosing the steps (98 atoms): 5,672 s on 16 vCPUs (AMD EPYC).", "rev-vdW-DF2 relaxation of a slab in our DFT code (90 atoms): 40 s on 16 vCPUs (AMD EPYC).", "rev-vdW-DF2 single point on a slab in our DFT code, with a search for lower electronic states, 3 runs (90 to 98 atoms): 25 to 384 s each on 16 vCPUs (AMD EPYC).", "r²SCAN+rVV10 single point on a slab in our DFT code, with a search for lower electronic states, 2 runs (90 to 98 atoms): 171 to 305 s each on 16 vCPUs (AMD EPYC).", "optB88-vdW single point on a slab in our DFT code, with a search for lower electronic states, 2 runs (90 to 98 atoms): 38 to 97 s each on 16 vCPUs (AMD EPYC).", "RPBE single point on a slab in our DFT code, with a search for lower electronic states, 2 runs (90 to 98 atoms): 40 to 63 s each on 16 vCPUs (AMD EPYC).", "searches for saddles and their ends with a learned potential, and not DFT (98 atoms): 22 s on one shared H100.", "rev-vdW-DF2 relaxation of a held top in our DFT code, with the learned potential PET-MAD choosing the steps (98 atoms): 95 s on 16 vCPUs (AMD EPYC).", "rev-vdW-DF2 force constants of an adsorbate by finite differences in our DFT code, 2 runs (98 atoms): 506 to 632 s each on 16 vCPUs (AMD EPYC)."]}